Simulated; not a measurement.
{"formula": "PbClF", "space_group": "P4/nmm", "property": "refractive index and optical absorption", "method": {"name": "r²SCAN by independent particles, moved to HSE06's gap, without excitons, local fields, phonons or spin–orbit coupling", "program": "dft", "known_error": "In our tests on 54 crystals with direct gaps over 1.2 eV, it missed the refractive index measured below the gap by 3% on average, while Abbe numbers were about a quarter too high, and absorption near the edge was often only half the measured."}, "notes": ["If p, d or f levels of Pb form a band edge, spin–orbit coupling mixes them, which can brighten a weak or forbidden transition, though not one that parity forbids, and can shrink the spread between polarisations.", "The onsets share the error of HSE06's gap. In our tests on ten halides of Tl or Pb, HSE06 without spin–orbit coupling missed the measured gap by 0.3 eV on average, either way.", "In our tests on five halides of Tl or Pb, HSE06's gap with the coupling was 0.4 to 1.0 eV narrower than the measured one.", "The remaining notes are on the crystal's structure and ground state.", "Without spin–orbit coupling, the gap in r²SCAN of a halide of Tl or Pb is typically about 10% too narrow.", "With spin–orbit coupling a gap in r²SCAN is usually too narrow, so it needn't be nearer the real one than the gap without."], "caution": "Some of these results are doubtful; see the notes after them.", "structure": {"origin_choice": 2, "cell": {"a": 4.108, "c": 7.262}, "sites": [["Pb", "2c", 0.25, 0.25, 0.2043], ["Cl", "2c", 0.25, 0.25, 0.6502], ["F", "2a", 0.75, 0.25, 0]], "relaxed_in": "r²SCAN", "starting_structure": "a measured one from the Crystallography Open Database"}, "values": {"refractive_index_at_long_wavelengths": 2.06, "electronic_permittivity": 4.24, "refractive_index_at_589_nm": 2.12, "refractive_index_at_589_nm_by_polarisation": {"across c": 2.15, "along c": 2.04}, "birefringence_at_long_wavelengths": 0.1, "birefringence_at_589_nm": 0.113, "abbe_number": 27, "onset_of_direct_absorption_at_1_per_μm_eV": 5.34, "onset_above_band_gap_eV": 0.81, "onset_of_direct_absorption_at_10_per_μm_eV": 5.42, "direct_absorption_at_589_nm_per_μm": 0, "efficiency_of_an_ideal_solar_cell_0.5_μm_thick_by_direct_absorption_percent": 0.0}, "measured": ["The measured optical gap is about 4.59 eV, the onset of absorption in a 4 mm plate, at room temperature, by optical transmission, on a single crystal, taken here to be of the form with space group P4/nmm (Chen et al., Journal of Physics D: Applied Physics, 2004).", "The measured refractive index is 2.006, for light of 589 nm polarised along c (quoted by Swanson and Tatge, 1953).", "The measured refractive index is 2.145, for light of 589 nm polarised in the basal plane (quoted by Swanson and Tatge, 1953).", "A measured optical gap includes the effect of vibrations, which usually narrow it, by as much as 1 eV in the widest gaps. The exciton's binding lowers it too, and only some calculations include that. It can lie above a calculated one where the gap is indirect or forbidden, or where it is read from a Tauc plot, which depends on the kind of transition that is assumed.", "An index that is measured with visible or near-infrared light lies above its long-wavelength limit, and the more so the nearer the light is to the gap.", "Measured: refractive index 2.1 (matlockite, at 589 nm).", "Measured: refractive index 2.006 (matlockite, single crystal, at 589.3 nm, along c, prism method).", "Measured: refractive index 2.145 (matlockite, single crystal, at 589.3 nm, in the basal plane, prism method).", "Measured: refractive index 1.994 (matlockite, single crystal, at 656.3 nm, along c, prism method)."], "ground_state": {"method": "r²SCAN", "program": "dft", "energy_above_hull_meV_per_atom": 0, "magnetic_order": "none"}, "notes_on_the_results": {"notes": ["Every transition is moved up by 0.67 eV, which makes the least direct gap 4.57 eV, as in HSE06. The band gap in HSE06 is 4.53 eV, and without phonons nothing is absorbed between the two.", "The transition across r²SCAN's least direct gap, at Z, is forbidden or nearly so: its Kane energy 2|p|²/m is under 0.01 eV. The first transition at that point whose mean Kane energy is 1 eV or more lies 1.03 eV higher.", "Direct absorption that is under 1 per μm, but can still matter in a thick piece, begins at the least direct gap of 4.57 eV.", "Some polarisation reaches 1 per μm at 5.25 eV, and at 5.34 eV all of them do, a spread of 0.10 eV. By axis, it is first reached at 5.34 eV across c and 5.25 eV along c.", "Up to 12 eV, the mean ε₂, smoothed, has peaks of 9.1 at 6.9 eV, 8.2 at 7.9 eV and 2.1 at 11.0 eV.", "Spin–orbit coupling, which is left out, narrows the least direct gap by 0.33 eV, and may move the onsets by as much."]}, "run_times": {"this_property": ["HSE06 single point with band energies (6 atoms, 75 k-points, bands at 5 k-points): 10 s on 16 vCPUs (AMD EPYC).", "r²SCAN single point with independent-particle optics, 2 runs (6 atoms, 128 k-points): 5 s (1 k-point for the optics, 14 empty bands) and 46 s (25 empty bands) on 4 vCPUs (AMD EPYC).", "Together these used 6.1 vCPU-minutes."]}}